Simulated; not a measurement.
{"material": "amorphous SiO₂/largely crystalline HfO₂ with an oxide layer of 50% Ge and 50% In", "family": "dipole layers between amorphous silica and largely crystalline hafnia", "design": {"dopant": "In", "codopant": "Ge", "share": 50}, "added_cations_1e14_per_cm2": {"Ge": 3.63, "In": 3.63}, "method": "Learned potentials made this structure. NEP89 quenched the two films, and PET-MAD relaxed them, and then, with every mass set to 25 u, melted the middle of the stack at 5000 K, held it at 3200 K for 4.5 ps, cooled it to 1400 K in 9 ps and then to 100 K, and relaxed it. r²SCAN at 500 eV (PAW, Γ point, dipole correction) then relaxed it for up to 12 steps, towards 0.12 eV/Å. Atoms tagged 0 stayed where the potentials put them, and those tagged 2 moved as one body. The undoped stacks' and crystalline oxides' values were calculated beforehand in the DFT code, with the same PAW files. A threshold shift is the vacuum step of a blank, which is the same stack with a layer of HfO₂, less this stack's.", "check_against_measurements": "This method missed its check: for six elements, differences between mean shifts were 0.32 V off, where 0.25 was allowed and predicting no change gives 0.44. That supports a large change's direction, and not its size. The other quantities are unchecked. No measured shift was compared for Ge. No measured shift was compared for In.", "limits": "There is no silicon channel, gate metal or fixed charge, and the layer was put at the interface by hand. The potentials have no explicit long-range electrostatics. PET-MAD's energies favour large dipoles more than r²SCAN's do, so it probably exaggerates differences between layers. The slab's free faces can set its gap. The melt's height is fixed by an assumed volume for each oxide, which the added thickness mostly repeats.", "note": "This is one small glass. Its step scatters from glass to glass by 0.6 to 1.2 V, depending on the layer, so only the mean of many is a prediction. A state's shares are as the DFT code divides it among the atoms, and another division would give other shares.", "zero_of_the_shifts": "The blank only adds HfO₂ to HfO₂, which should shift nothing, yet its vacuum step lies 0.26 ± 0.05 V from that of the stack with no layer, for an unknown cause. So the zero of these shifts is unsure by about that much, and those from the blank were mostly more negative than the measured ones. This layer's mean shift is negative from the blank and positive from the stack with no layer, so the calculation doesn't show which way it moves a threshold.", "threshold_shift_of_all_cells_V": {"mean": -0.031, "standard_error": 0.067, "cells": 126, "mean_from_the_stack_with_no_layer": 0.234}, "r2SCAN": {"vacuum_step_hafnia_less_silica_eV": -2.129, "slab_gap_eV": 2.945, "highest_filled_state_shares": {"O": 0.95, "Si": 0.03, "Hf": 0.0, "Ge": 0.0, "In": 0.01}, "lowest_empty_state_shares": {"O": 0.55, "Si": 0.03, "Hf": 0.03, "Ge": 0.07, "In": 0.32}, "threshold_shift_V": 0.427, "largest_force_left_eV_per_angstrom": 0.266, "dopants": {"Ge": {"effective_coordination_number": 3.93, "oxygen_bond_angstrom": 1.756, "share_of_its_oxygens_on_Si": 0.21, "share_of_its_oxygens_on_Hf": 0.64}, "In": {"effective_coordination_number": 4.02, "oxygen_bond_angstrom": 2.07, "share_of_its_oxygens_on_Si": 0.62, "share_of_its_oxygens_on_Hf": 0.23}}, "Si_O_Si_bridges": 40, "oxygens_on_one_Si": 16, "O_O_bonds": 0}, "structure_from_the_learned_potentials": {"cell_angstrom": [10.5, 10.5, 29.0], "elements": "O O O O O Si Si Si Si O Si Si O O O O O O O O Si Si O O Si Si O O O O Si O O Si Si O O Si O O Si Si Si Si O Si O O O O O O Si Si O O O Si O O O O O Si O O O O O Si O O Hf O Hf Hf Hf Hf O O O O O O O O O O O Hf O O O O O O O O O O O O O O Hf Hf Hf O O O O O Hf Hf Hf O O O O O Hf Hf Hf Hf Hf Hf O Hf O Hf Hf O O O O O Hf Hf O O Hf O O O O Ge In O O Ge O O O O O In O O O O In Ge In Ge O O", "tags": "0110100111100100111001010110001111000011111110111000011100000000001110012211112111212112212221211212122112122121212112121221222211221111212221121111111111111111111111", "positions_angstrom": [[1.5, 6.109, 8.604], [0.166, 1.739, 11.662], [9.978, 9.838, 11.971], [9.453, 1.032, 5.277], [8.391, 8.898, 14.699], [4.208, 8.184, 6.282], [9.647, 2.476, 6.072], [7.957, 7.355, 14.812], [10.084, 6.038, 13.458], [3.541, 9.595, 10.631], [7.174, 4.241, 9.587], [3.072, 6.487, 8.47], [7.533, 4.379, 7.973], [10.269, 5.02, 12.236], [8.498, 3.562, 5.658], [2.8, 2.696, 7.596], [2.103, 1.58, 9.846], [0.753, 3.863, 10.213], [5.245, 7.055, 12.183], [9.347, 2.106, 7.635], [7.524, 4.675, 6.387], [10.005, 4.831, 10.655], [7.769, 8.031, 7.715], [3.93, 9.991, 15.849], [6.704, 9.218, 7.745], [0.305, 7.143, 8.946], [6.32, 7.264, 14.68], [3.265, 4.152, 5.512], [8.193, 6.123, 6.002], [9.105, 8.671, 5.476], [1.392, 2.568, 10.931], [6.024, 2.65, 12.684], [9.309, 0.521, 9.74], [6.555, 1.88, 11.393], [9.963, 10.041, 5.788], [0.976, 9.902, 5.269], [5.645, 8.907, 6.56], [2.952, 1.328, 8.46], [5.696, 0.555, 11.031], [10.451, 5.094, 14.784], [5.158, 7.769, 13.633], [4.88, 5.974, 10.952], [9.422, 0.72, 11.32], [5.234, 10.265, 19.193], [9.883, 6.27, 9.952], [2.338, 2.895, 6.039], [8.047, 1.327, 11.848], [3.82, 6.674, 9.917], [6.238, 5.472, 10.136], [3.351, 7.867, 7.635], [0.69, 3.065, 5.907], [9.98, 10.101, 7.41], [4.397, 5.188, 6.15], [4.854, 10.21, 9.934], [5.858, 9.166, 9.161], [4.113, 4.764, 11.612], [5.934, 4.643, 5.947], [2.359, 10.478, 5.884], [3.961, 5.355, 7.718], [3.424, 9.337, 5.462], [2.252, 0.192, 7.516], [2.692, 1.472, 5.289], [4.458, 0.77, 8.724], [8.807, 7.499, 6.608], [10.143, 7.243, 7.472], [4.354, 6.725, 5.535], [0.816, 8.468, 9.674], [8.596, 4.134, 10.376], [6.543, 2.797, 10.018], [9.003, 0.622, 8.192], [7.481, 0.161, 7.762], [0.513, 7.352, 13.457], [3.961, 4.968, 23.302], [5.111, 3.217, 23.727], [8.573, 8.088, 19.377], [5.617, 3.134, 18.184], [10.363, 6.259, 17.127], [0.434, 10.113, 18.163], [10.361, 3.226, 23.731], [1.503, 10.186, 19.993], [3.898, 3.474, 19.176], [9.327, 6.085, 18.96], [2.669, 3.224, 23.678], [1.568, 3.195, 20.101], [5.431, 4.968, 21.913], [9.317, 3.196, 19.666], [4.456, 6.218, 16.836], [5.43, 8.47, 21.911], [10.357, 10.225, 23.726], [5.724, 6.895, 18.241], [7.915, 10.224, 23.677], [7.957, 8.473, 21.719], [5.432, 1.471, 21.908], [1.774, 1.497, 18.077], [2.666, 10.221, 23.674], [9.244, 10.024, 19.542], [1.372, 4.907, 18.086], [2.71, 1.476, 21.719], [7.272, 1.864, 17.669], [2.708, 8.475, 21.714], [8.519, 6.463, 13.552], [5.108, 10.22, 23.724], [5.106, 6.718, 23.726], [8.276, 2.885, 14.949], [2.371, 8.832, 15.809], [1.296, 10.226, 22.201], [2.979, 1.538, 19.628], [7.959, 4.972, 21.722], [10.357, 6.722, 23.727], [7.288, 8.125, 17.977], [7.914, 6.726, 23.677], [3.712, 7.44, 14.462], [6.549, 3.22, 22.201], [8.283, 1.362, 19.43], [1.299, 3.226, 22.203], [4.77, 1.156, 18.459], [1.623, 6.85, 20.094], [7.961, 1.476, 21.72], [3.998, 10.25, 20.265], [7.918, 3.224, 23.678], [2.651, 5.129, 19.609], [3.958, 8.469, 23.3], [9.209, 8.473, 23.305], [7.973, 4.816, 19.664], [6.545, 6.72, 22.202], [9.212, 4.972, 23.306], [2.664, 6.725, 23.67], [3.964, 1.47, 23.302], [1.797, 6.809, 16.126], [0.397, 3.028, 18.373], [6.547, 10.221, 22.201], [0.18, 8.475, 21.915], [6.672, 10.419, 19.913], [6.76, 3.046, 19.996], [2.264, 8.973, 17.83], [3.873, 1.547, 14.107], [9.212, 1.475, 23.306], [2.981, 8.436, 19.638], [0.182, 1.479, 21.915], [2.71, 4.97, 21.717], [1.294, 6.724, 22.198], [4.084, 6.601, 19.504], [9.789, 1.332, 17.986], [0.18, 4.974, 21.913], [6.562, 4.959, 18.209], [4.899, 0.202, 14.585], [10.224, 9.238, 13.987], [8.706, 6.672, 16.108], [6.952, 6.682, 20.086], [3.33, 5.986, 15.525], [4.877, 8.823, 18.54], [1.753, 9.88, 13.456], [5.16, 9.383, 13.449], [9.753, 4.098, 17.012], [2.338, 2.742, 12.243], [1.802, 1.458, 13.808], [0.542, 2.277, 15.163], [6.504, 0.643, 15.128], [0.67, 9.817, 15.954], [5.613, 3.148, 16.189], [4.233, 3.494, 13.147], [6.994, 2.132, 15.86], [1.652, 9.283, 11.315], [9.861, 3.514, 15.336], [3.251, 4.504, 14.718], [10.204, 8.169, 18.023]]}, "structure_after_r2SCAN": {"cell_angstrom": [10.5, 10.5, 29.0], "elements": "O O O O O Si Si Si Si O Si Si O O O O O O O O Si Si O O Si Si O O O O Si O O Si Si O O Si O O Si Si Si Si O Si O O O O O O Si Si O O O Si O O O O O Si O O O O O Si O O Hf O Hf Hf Hf Hf O O O O O O O O O O O Hf O O O O O O O O O O O O O O Hf Hf Hf O O O O O Hf Hf Hf O O O O O Hf Hf Hf Hf Hf Hf O Hf O Hf Hf O O O O O Hf Hf O O Hf O O O O Ge In O O Ge O O O O O In O O O O In Ge In Ge O O", "tags": "0110100111100100111001010110001111000011111110111000011100000000001110012211112111212112212221211212122112122121212112121221222211221111212221121111111111111111111111", "positions_angstrom": [[1.5, 6.109, 8.604], [0.09, 1.584, 11.658], [9.782, 9.69, 11.888], [9.453, 1.032, 5.277], [8.151, 8.624, 14.675], [4.208, 8.184, 6.282], [9.647, 2.476, 6.072], [7.86, 7.053, 14.692], [10.086, 5.977, 13.34], [3.563, 9.49, 10.532], [7.174, 4.144, 9.548], [3.072, 6.487, 8.47], [7.533, 4.379, 7.973], [10.441, 5.111, 12.061], [8.498, 3.562, 5.658], [2.8, 2.696, 7.596], [2.071, 1.471, 9.852], [0.642, 3.692, 10.13], [5.192, 6.419, 12.188], [9.347, 2.106, 7.635], [7.524, 4.675, 6.387], [9.985, 4.768, 10.556], [7.769, 8.031, 7.715], [3.738, 9.608, 15.3], [6.704, 9.218, 7.745], [0.275, 7.102, 8.925], [6.226, 6.806, 14.639], [3.265, 4.152, 5.512], [8.193, 6.123, 6.002], [9.105, 8.671, 5.476], [1.295, 2.443, 10.917], [6.072, 2.676, 12.627], [9.296, 0.49, 9.722], [6.534, 1.832, 11.343], [9.963, 10.041, 5.788], [0.976, 9.902, 5.269], [5.645, 8.907, 6.56], [2.952, 1.328, 8.46], [5.58, 0.547, 11.086], [10.398, 4.89, 14.558], [5.1, 7.271, 13.526], [4.768, 5.631, 10.803], [9.332, 0.614, 11.296], [5.193, 9.85, 18.377], [9.806, 6.165, 9.806], [2.338, 2.895, 6.039], [7.97, 1.219, 11.822], [3.772, 6.593, 9.942], [6.162, 5.316, 10.014], [3.351, 7.867, 7.635], [0.69, 3.065, 5.907], [9.98, 10.101, 7.41], [4.397, 5.188, 6.15], [4.852, 10.187, 9.906], [5.897, 9.175, 9.174], [3.993, 4.311, 11.197], [5.934, 4.643, 5.947], [2.359, 10.478, 5.884], [3.961, 5.355, 7.718], [3.424, 9.337, 5.462], [2.252, 0.192, 7.516], [2.692, 1.472, 5.289], [4.458, 0.77, 8.724], [8.807, 7.499, 6.608], [10.143, 7.243, 7.472], [4.354, 6.725, 5.535], [0.708, 8.431, 9.678], [8.535, 4.097, 10.449], [6.588, 2.666, 9.93], [9.003, 0.622, 8.192], [7.481, 0.161, 7.762], [0.469, 7.311, 13.594], [3.932, 4.529, 22.544], [5.082, 2.778, 22.969], [8.507, 7.76, 18.792], [5.574, 2.817, 17.454], [10.367, 5.921, 16.779], [0.359, 9.758, 17.578], [10.331, 2.788, 22.973], [1.489, 9.768, 19.327], [3.931, 3.023, 18.592], [9.395, 5.813, 18.62], [2.639, 2.786, 22.919], [1.566, 2.754, 19.348], [5.402, 4.529, 21.155], [9.329, 2.736, 19.062], [4.06, 5.358, 16.781], [5.401, 8.031, 21.152], [10.328, 9.787, 22.968], [5.715, 6.484, 17.705], [7.886, 9.785, 22.918], [7.928, 8.035, 20.961], [5.402, 1.032, 21.15], [1.76, 1.044, 17.382], [2.637, 9.782, 22.915], [9.196, 9.686, 18.961], [1.349, 4.426, 17.359], [2.681, 1.038, 20.96], [7.213, 1.601, 16.895], [2.679, 8.036, 20.956], [8.517, 6.388, 13.318], [5.079, 9.781, 22.965], [5.076, 6.279, 22.967], [8.324, 2.555, 14.34], [2.149, 8.474, 15.113], [1.267, 9.787, 21.442], [2.993, 1.135, 18.902], [7.93, 4.533, 20.963], [10.327, 6.284, 22.969], [7.204, 7.783, 17.403], [7.885, 6.288, 22.918], [3.668, 6.955, 14.333], [6.52, 2.782, 21.443], [8.206, 0.992, 18.709], [1.27, 2.788, 21.444], [4.759, 0.768, 17.678], [1.621, 6.41, 19.266], [7.931, 1.037, 20.962], [3.996, 9.837, 19.495], [7.889, 2.785, 22.92], [2.762, 4.761, 18.795], [3.929, 8.03, 22.541], [9.18, 8.034, 22.546], [8.065, 4.358, 18.879], [6.516, 6.281, 21.444], [9.183, 4.534, 22.547], [2.635, 6.286, 22.911], [3.935, 1.031, 22.544], [1.688, 6.493, 15.812], [0.395, 2.578, 17.663], [6.518, 9.783, 21.443], [0.151, 8.036, 21.156], [6.616, 9.994, 19.136], [6.737, 2.653, 19.245], [2.142, 8.63, 17.148], [3.832, 1.178, 13.651], [9.183, 1.036, 22.547], [2.942, 8.054, 18.894], [0.153, 1.04, 21.156], [2.68, 4.531, 20.958], [1.265, 6.285, 21.44], [4.155, 6.306, 19.053], [9.699, 0.942, 17.318], [0.151, 4.535, 21.154], [6.591, 4.589, 17.477], [4.795, -0.216, 14.096], [9.872, 9.128, 13.819], [8.619, 6.23, 15.845], [6.908, 6.235, 19.374], [3.086, 5.504, 15.332], [4.785, 8.41, 17.724], [1.728, 9.706, 13.205], [5.139, 8.838, 13.14], [9.417, 3.844, 16.728], [2.156, 2.62, 12.268], [1.753, 1.238, 13.845], [0.555, 2.273, 15.204], [6.421, 0.311, 14.492], [0.544, 9.712, 15.449], [5.516, 2.896, 15.437], [4.133, 3.236, 12.908], [6.88, 1.871, 15.083], [1.669, 9.311, 11.152], [9.686, 3.344, 15.043], [3.003, 4.094, 14.418], [10.108, 7.852, 17.426]]}, "run_times": ["melt and quench of 2 cells with the learned potential PET-MAD, 64 runs (166 atoms): 2,093 to 8,731 s each on 4 vCPUs (AMD EPYC, Intel Xeon).", "r²SCAN relaxation, 128 runs (166 atoms): 123 to 1,197 s each on 16 vCPUs (AMD EPYC, Intel Xeon).", "HSE06 single point, 4 runs (166 atoms): 577 to 977 s each on 16 vCPUs (AMD EPYC, Intel Xeon)."]}